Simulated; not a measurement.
{"formula": "C7H7CaNO6", "space_group": "C2/c", "property": "band gap", "method": {"name": "HSE06, without phonons or spin–orbit coupling, but for the values that name the coupling", "program": "dft"}, "notes": ["HSE06's band edges were sought on its k-mesh, at points where the ground state's bands lie at or near their edges, and where its own levels pointed to a narrower gap. So a place that symmetry doesn't fix is usually taken from those bands, and is only rough.", "Coordinates of k are in the reciprocal axes of the conventional cell."], "structure": {"cell": {"a": 10.224, "b": 12.604, "c": 7.235, "beta": 107.01}, "sites": [["Ca", "4e", 0, 0.1556, 0.25], ["C", "4e", 0, 0.5749, 0.25], ["C", "8f", 0.1075, 0.4084, 0.2322], ["C", "8f", 0.1146, 0.4813, 0.7382], ["C", "8f", 0.2446, 0.4286, 0.7324], ["O", "8f", 0.0657, 0.1745, 0.5824], ["O", "8f", 0.1553, 0.0128, 0.2698], ["O", "8f", 0.248, 0.1713, 0.2683], ["N", "4e", 0, 0.3537, 0.25], ["H", "4e", 0, 0.661, 0.25], ["H", "8f", 0.0951, 0.1115, 0.6629], ["H", "8f", 0.1281, 0.2321, 0.6432], ["H", "8f", 0.1913, 0.3622, 0.2118]], "relaxed_in": "r²SCAN+rVV10", "starting_structure": "a measured one from the Crystallography Open Database"}, "values": {"band_gap_eV": 5.03, "gap_type": "indirect, but nearly direct", "valence_top_at": "near k = (0.17, 0.5, −0.33)", "conduction_bottom_at": "near k = (0.67, 0, −0.52)", "least_direct_gap_eV": 5.05, "least_direct_gap_at": "near k = (0.67, 0, −0.52)", "band_gap_with_spin_orbit_eV": 5.03}, "ground_state": {"method": "r²SCAN+rVV10", "program": "dft", "energy_above_hull_meV_per_atom": 149, "band_gap_eV": 3.88, "magnetic_order": "none"}, "notes_on_the_results": {"notes": ["At their nearest, the two edges' k-points lie 0.29 Å⁻¹ apart.", "Spin–orbit coupling doesn't change the gap in r²SCAN on this structure, and so is taken not to change HSE06's.", "The remaining notes are on the crystal's structure and ground state.", "Its volume ends 5% smaller than in the measured structure from which it began. The calculation leaves out thermal and zero-point expansion.", "The crystal's relaxation began in space group Cc with 44 atoms in the primitive cell, and ended within 0.03 Å of the higher symmetry of space group C2/c."], "on_the_method": {"known_error": "In our tests on crystals other than halides to which it gave 4 to 6 eV, HSE06 missed 14 measured band gaps by 0.4 eV on average, nearly always too narrow, and 28 edges of absorption by as much, either way."}}, "run_times": {"this_property": ["HSE06 single point with band energies (44 atoms, 12 k-points, bands at 4 k-points): 31 s on 16 vCPUs (AMD EPYC).", "r²SCAN single point (44 atoms, 24 k-points): 23 s on 4 vCPUs (AMD EPYC).", "r²SCAN single point (44 atoms, 96 k-points): 23 s on 16 vCPUs (AMD EPYC).", "r²SCAN single point with band energies, 3 runs (44 atoms, 24 k-points): from 12 s (bands at 10 k-points) to 27 s (bands at 61 k-points) on 16 vCPUs (AMD EPYC), summing to 58 s.", "r²SCAN+SOC single point with band energies (44 atoms, 24 k-points, with a search for the band edges over many further k-points): 33 s on 16 vCPUs (AMD EPYC).", "Together these used 40 vCPU-minutes.", "Of these, the runs added for a study of the band edges with spin–orbit coupling (methods run: r²SCAN, r²SCAN+SOC) used 32 vCPU-minutes.", "A calculation may also rest on runs that weren't added for it."]}}